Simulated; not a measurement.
{"what": "The least recoil energy that knocks Cu off a surface, as in sputtering and in the ion step of plasma atomic layer etching", "surface": "bare Cu(110), then modified (added Cl: 12 in the cell, or 16.7 per nm²)", "kick": "It's given to the Cu atom, along the outward normal.", "series": "Other records change the material, its ending, the modifier, its coverage, the kicked atoms or the angle.", "method": "Born–Oppenheimer molecular dynamics in plane-wave PAW DFT, with r²SCAN in VASP, a cutoff of 400 eV and no dipole correction. It has a shifted 2×2 mesh, Gaussian smearing of 0.2 eV, whose free energy it follows, and the PAW files Cl and Cu.", "search": "The kicked atoms are given one common velocity, and the rest start still, at 0 K. Velocity Verlet moves them on VASP's forces, with no thermostat and a time step that keeps each move under about 0.1 Å. As bonds stretch, the electrons are solved again from spin-polarised starts, and a lower state is taken. A trial near the threshold then goes back to about where that state became the lower. The energy that it still gains is added to the outward motion of the kicked atoms and their ligands. A trial ends once the leading atom has turned back, or has come clear, with whatever it carries, by 2.5 Å more than the covalent radii's sum and at least 4 Å, or by 0.8 Å less once it's over the whole slab and pulled by under 0.2 eV/Å. One that does neither in 1.6 ps or 700 steps, or that nears the slab's next image, counts as not leaving. One that is clear counts as leaving if it has energy to spare. That is its kinetic energy along the normal, less the binding that remains and the numerical drift of the total energy, of which a hot molecule, or one with atoms that weren't kicked, is charged only its rise's share. The binding comes from the slab and the fragment calculated apart, each neutral and as it stands. Kicks are tried until one that takes it off and one that doesn't lie within 6%. That assumes that a stronger kick never does less, which can fail where the atom runs into others or can take them with it. Where that seemed likely, a weaker kick was tried too.", "limits": "This is one site and one direction, and counts only the first flight. What leaves is taken to be neutral, and the electrons stay in their lowest state that was found. Their total spin is free to change, which a real flight may be too quick for, and would then cost more. There are no vibrations, which would spread the threshold, and no spin–orbit coupling, which would lower it for a heavy open-shell atom. It isn't the ion energy at which sputtering begins, since an ion passes on only part of its energy, and that has to be turned outwards.", "check_against_measurements": "Three thresholds in r²SCAN were checked against electron-beam damage. A threshold's largest part is the energy to free an atom, which was checked by 24 elements' cohesive energies, without zero-point or spin–orbit terms. In r²SCAN those are a mean of 0.36 eV (6%) off, and the differences between elements 0.51 eV (25%), of which 94% have the right sign. The three thresholds meet the marks that were set beforehand, but those differences miss theirs, of 20%, so a comparison between elemental solids is rough. Cu's own cohesive energy is 3.86 eV, 10.7% over the measured one (Kittel, 2005). Its bonds to other elements weren't checked.", "slab": "Cu₆₄Cl₁₂, over 72 Å². The slab was cut from the bulk crystal, with 8 atomic layers. The lowest 3 are held at the bulk's places. The modified layer is the lowest, in r²SCAN+rVV10 in our DFT code, of those that learned potentials proposed after 12,608 trial structures. A plasma leaves a layer that is less ordered, and often thicker. Its lattice is r²SCAN+rVV10's, from our DFT code. Its free atoms were relaxed in r²SCAN in VASP, to a largest force of 0.04 eV/Å.", "threshold_in_r²SCAN": {"no_threshold": "A kick of 6.421 eV lifted a chain or cluster that spans the cell. Every cell is kicked alike, so a lone recoil wouldn't do that, and this cell is too small to give its threshold."}, "the_kicked_atoms": {"about": "In r²SCAN, before the kick. Bonds are judged by distance, up to 1.25 times the covalent radii's sum, but none is counted between a compound's cations, and only one for an H on a non-metal. Bader's charges scatter by about 0.1 e between like atoms.", "kicked_mass_Da": 63.5, "depth_of_the_Cu_under_the_highest_atom_Å": 1.65, "bonds_to_the_rest_Å": {"Cu–Cu": [2.69, 2.69], "Cu–Cl": [2.26, 2.29, 2.4, 2.4]}, "in_the_way": "Going straight, a kicked Cu would pass 1.74 Å from Cl 71. They're 2.40 Å apart at rest, and their covalent radii sum to 2.34. So it probably has to squeeze past, and the threshold may not be a measure of its bonds alone.", "Bader_charges_e": {"the_kicked_Cu": 0.66, "mean_of_the_atoms_that_hold_it": {"Cl": -0.55, "Cu": 0.62}}}, "frozen_removal_energy": {"about": "The energy to take the kicked atoms far away with every atom frozen, theirs and the slab's, as single points on the r²SCAN structure. The slab and the free atoms are each neutral, and each the lowest that a few starting spins led to. The other methods start from r²SCAN's electronic states, and only rVV10 has long-range dispersion. Nothing relaxes, so it's more than a desorption energy.", "eV": {"r²SCAN": 4.37, "r²SCAN+rVV10": 4.58, "PBEsol": 4.52, "RPBE": 3.08}, "the_methods": "agree that it costs energy", "spread_eV": 1.51, "spread_%_of_r²SCAN's": 34.5, "moments_in_r²SCAN_μB": {"free Cu": 1, "the slab that is left": 0.24}}, "trials_in_r²SCAN": [{"kick_eV": 6.421, "outcome": "the Cu lifted a chain or cluster that spans the cell", "after_fs": 539, "steps_calculated": 143, "highest_rise_Å": 6.42, "gained_by_changes_of_spin_state_eV": 0.03, "drift_of_the_total_energy_%_of_the_kick": 5.6}], "tests_of_the_method": {"The frozen removal energy in r²SCAN on a Γ-centred 3×5 mesh": {"eV": 4.38, "difference_eV": 0.01, "difference_%": 0.3}}, "structure": {"about": "In Å, with atoms counted from 0.", "cell": [[10.07, 0.0, 0.0], [0.0, 7.121, 0.0], [0.0, 0.0, 28.4]], "symbols": ["Cu", "Cu", "Cu", "Cu", "Cu", "Cu", "Cu", "Cu", "Cu", "Cu", "Cu", "Cu", "Cu", "Cu", "Cu", "Cu", "Cu", "Cu", "Cu", "Cu", "Cu", "Cu", "Cu", "Cu", "Cu", "Cu", "Cu", "Cu", "Cu", "Cu", "Cu", "Cu", "Cu", "Cu", "Cu", "Cu", "Cu", "Cu", "Cu", "Cu", "Cu", "Cu", "Cu", "Cu", "Cl", "Cl", "Cl", "Cl", "Cl", "Cl", "Cu", "Cu", "Cu", "Cu", "Cu", "Cu", "Cu", "Cu", "Cu", "Cu", "Cu", "Cu", "Cu", "Cu", "Cu", "Cu", "Cu", "Cu", "Cu", "Cu", "Cl", "Cl", "Cl", "Cl", "Cl", "Cl"], "positions": [[1.259, 1.78, 2.0], [1.259, 5.34, 2.0], [3.776, 1.78, 2.0], [3.776, 5.34, 2.0], [6.294, 1.78, 2.0], [6.294, 5.34, 2.0], [8.811, 1.78, 2.0], [8.811, 5.34, 2.0], [2.518, 3.56, 3.259], [2.518, 0.0, 3.259], [5.035, 3.56, 3.259], [5.035, 0.0, 3.259], [7.552, 3.56, 3.259], [7.552, 0.0, 3.259], [0.0, 3.56, 3.259], [0.0, 0.0, 3.259], [3.776, 5.34, 4.518], [3.776, 1.78, 4.518], [6.294, 5.34, 4.518], [6.294, 1.78, 4.518], [8.811, 5.34, 4.518], [8.811, 1.78, 4.518], [1.259, 5.34, 4.518], [1.259, 1.78, 4.518], [5.024, 0.0, 5.817], [7.562, 0.0, 5.813], [0.003, 0.0, 5.802], [2.518, 0.0, 5.807], [6.295, 1.78, 7.053], [8.822, 1.78, 7.105], [1.263, 1.78, 7.078], [3.77, 1.78, 7.12], [7.555, 3.56, 8.325], [0.008, 3.56, 8.374], [2.518, 3.56, 8.387], [5.033, 3.56, 8.33], [8.767, 5.341, 9.609], [1.264, 5.34, 9.661], [3.827, 5.34, 9.641], [1.258, 12.465, 12.469], [0.025, 0.0, 10.937], [2.493, 0.0, 10.946], [-0.951, 14.241, 14.996], [7.555, 12.052, 15.046], [1.28, 17.801, 14.026], [9.045, 15.98, 16.649], [3.694, -1.772, 12.017], [6.914, 14.242, 14.379], [-1.202, 12.446, 11.971], [6.293, 7.12, 10.243], [5.024, 3.56, 5.817], [7.562, 3.56, 5.812], [0.003, 3.56, 5.802], [2.518, 3.56, 5.808], [6.295, 5.341, 7.053], [8.822, 5.341, 7.105], [1.263, 5.341, 7.078], [3.77, 5.341, 7.12], [7.555, 7.121, 8.326], [0.009, 7.121, 8.376], [2.519, 7.121, 8.387], [5.034, 7.121, 8.332], [8.767, 8.9, 9.609], [1.264, 8.901, 9.661], [3.827, 8.901, 9.641], [1.258, 16.017, 12.469], [0.029, 3.56, 10.932], [2.497, 3.56, 10.947], [-0.369, 17.802, 15.513], [7.554, 16.431, 15.047], [1.089, 21.361, 14.028], [9.046, 19.623, 16.649], [3.694, 1.772, 12.017], [6.211, 17.802, 14.039], [-1.202, 16.036, 11.971], [6.288, 10.679, 10.236]], "held_atoms": [0, 1, 2, 3, 4, 5, 6, 7, 8, 9, 10, 11, 12, 13, 14, 15, 16, 17, 18, 19, 20, 21, 22, 23], "kicked_atoms": [42], "direction_of_the_kick": [0, 0, 1], "moves_of_over_0.2_Å_by_the_end_of_the_trial_at_6.421_eV": {"Cu 42": [-1.9, 0.01, 6.42], "Cu 43": [0.71, 0.76, 4.29], "Cl 44": [0.23, 0.0, 0.22], "Cl 45": [-2.14, 0.18, 4.5], "Cl 46": [0.31, 0.02, -0.18], "Cl 47": [2.54, -0.09, 3.61], "Cu 68": [-0.06, 0.0, -0.72], "Cu 69": [0.74, -0.67, 4.2], "Cl 70": [0.2, 0.0, -0.28], "Cl 71": [-2.14, -0.15, 4.38], "Cl 72": [0.31, -0.03, -0.18], "Cl 73": [1.85, -0.02, 1.68]}}, "run_times": ["r²SCAN relaxation in VASP (76 atoms): 2,418 s on 32 vCPUs (Intel Xeon).", "single point in VASP (r²SCAN), 4 runs (75 to 76 atoms): 342 to 1,830 s each on 32 vCPUs (AMD EPYC, Intel Xeon).", "single points of a free atom or molecule in VASP, in several spin states (r²SCAN) (1 atoms): 79 s on 16 vCPUs (AMD EPYC).", "a leg of a r²SCAN trajectory in VASP, 5 runs (76 atoms): 3,284 to 9,295 s each on 32 vCPUs (AMD EPYC, Intel Xeon).", "single points in VASP (r²SCAN, r²SCAN+rVV10, PBEsol, RPBE), 2 runs (75 to 76 atoms): 642 to 1,772 s each on 32 vCPUs (AMD EPYC, Intel Xeon).", "single points of a free atom or molecule in VASP, in several spin states (r²SCAN, r²SCAN+rVV10, PBEsol, RPBE) (1 atoms): 105 s on 16 vCPUs (AMD EPYC).", "r²SCAN single point in VASP, with Bader's charges by critic2 (76 atoms): 437 s on 32 vCPUs (AMD EPYC)."]}